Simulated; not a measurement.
{"material": "amorphous Ti₀.₆Si₀.₄O₁.₇₁N₀.₁₉ on 4H-SiC", "family": "amorphous insulators on GaN and silicon carbide", "design": {"channel": "4H-SiC", "host": "Ti", "guest": "Si", "share": 0.4, "nitrogen": 0.1}, "what": "one cell of amorphous Ti₀.₆Si₀.₄O₁.₇₁N₀.₁₉", "formula": "Ti23N8O64Si15", "method": "Quenched from the melt with the learned potential PET-MAD, which also gave the vibrations, and relaxed with its cell in r²SCAN (our DFT code). The gap with vibrations is from one snapshot, so its difference from the gap at rest is noisy. A gap is at Γ. It passes over one filled level for every 20 anions, and up to as many empty ones that are spread over fewer than ten atoms. The optical permittivity is from r²SCAN in VASP.", "check_against_measurements": {"summary": "Barriers for holes were compared with 18 photoemission values from three groups, mostly of simple oxides on GaN. A change of insulator within one group's values was 0.63 eV off, against 1.03 eV for predicting no change, but among the metal oxides alone it was hardly better than predicting no change. Barriers for electrons failed the same check (1.6 eV off, no better than no change), and oxynitrides, the interface's own dipole and the other properties are unchecked.", "properties": {"barrier for holes": {"bar": "missed, with an error in a change of 0.63 eV, where 0.5 was allowed and predicting no change gives 1.03", "least_change_taken_as_resolved": "0.65 eV"}}, "failed": {"barrier for electrons": "an error in a change of 1.63 eV, against a bar of 0.50 and 1.60 for predicting no change"}}, "known_limit": "Against 12 measured cases on GaN and SiC, ten of this method's conduction edges were within about 0.8 eV, as often high as low. MgO's was about 3 eV too low, and that of an oxide of Al and Ti 1.5 eV too high. So a change in the barrier for electrons between insulators was no better than predicting none.", "caveats": ["By our own rule, a cell is partly crystallised if its cations' strongest Bragg peak is over half a perfect crystal's. Glassy ones have 0.15 to 0.4 of it, and some lie between.", "The hybrid's gaps of these glasses can miss those of real films by about 2 eV either way. Silica's is 9.9 eV against a measured 8.9 (Afanas'ev and Stesmans, 2000), and MgO's barriers on GaN are 2.3 eV for holes and 0.1 for electrons, against a measured 1.2 and 2.8 (Supardan and colleagues, 2019)."], "quench_ps": 13.8, "partly_crystallised": false, "density_g_cm3": 2.796, "optical_permittivity_zz": 3.574, "gap_ev": {"r2scan": 3.375, "hse06": 4.521, "dielectric_dependent_pbe0": 5.573, "dielectric_dependent_pbe0_with_vibrations": 5.355}, "cations": {"Si": {"anions_around": 4.067, "median_bond_angstrom": 1.638}, "Ti": {"anions_around": 4.783, "median_bond_angstrom": 1.861}}, "largest_force_left_ev_angstrom": 0.051, "structure_from_learned_potential": {"lattice_angstrom": [[11.599, 0.0, 0.0], [0.0, 11.599, 0.0], [0.0, 0.0, 11.599]], "sites_fractional": [["O", 0.1603, 0.656, 0.0858], ["Ti", 0.0573, 0.0928, 0.0623], ["O", 0.4157, 0.9634, 0.4771], ["N", 0.8135, 0.3934, 0.1851], ["O", 0.432, 0.7378, 0.4906], ["Ti", 0.2014, 0.9751, 0.8116], ["Ti", 0.7162, 0.5271, 0.1272], ["Ti", 0.4415, 0.8802, 0.9067], ["Ti", 0.294, 0.2132, 0.701], ["O", 0.9611, 0.2559, 0.3277], ["Ti", 0.2397, 0.6293, 0.2163], ["O", 0.1905, 0.6734, 0.5654], ["N", 0.1671, 0.4295, 0.0051], ["O", 0.7317, 0.5472, 0.9709], ["O", 0.9807, 0.5367, 0.9951], ["O", 0.5596, 0.6129, 0.1437], ["Si", 0.5043, 0.2988, 0.8658], ["O", 0.1974, 0.0765, 0.681], ["O", 0.7764, 0.6272, 0.2299], ["O", 0.2072, 0.061, 0.4595], ["Si", 0.6713, 0.1077, 0.376], ["Si", 0.2017, 0.3919, 0.5042], ["Ti", 0.5483, 0.272, 0.5808], ["O", 0.611, 0.9861, 0.3533], ["O", 0.2227, 0.3278, 0.6291], ["O", 0.4674, 0.9516, 0.0444], ["O", 0.6474, 0.8382, 0.556], ["Ti", 0.0904, 0.9873, 0.5717], ["N", 0.6873, 0.3183, 0.6425], ["O", 0.8914, 0.0788, 0.8825], ["O", 0.7793, 0.0803, 0.4596], ["Si", 0.9247, 0.3852, 0.2848], ["O", 0.8259, 0.8006, 0.6765], ["O", 0.5335, 0.4199, 0.5147], ["O", 0.3738, 0.6164, 0.7018], ["Ti", 0.8179, 0.9404, 0.0257], ["N", 0.5834, 0.77, 0.3121], ["Si", 0.1176, 0.5694, 0.9808], ["N", 0.8576, 0.462, 0.6253], ["O", 0.3872, 0.1745, 0.5579], ["Si", 0.0959, 0.7125, 0.4713], ["O", 0.5674, 0.8427, 0.8215], ["O", 0.6563, 0.5639, 0.744], ["O", 0.5986, 0.4038, 0.1162], ["Ti", 0.5334, 0.8636, 0.4397], ["Ti", 0.6796, 0.8656, 0.7141], ["Si", 0.8326, 0.3226, 0.6708], ["Si", 0.8927, 0.1138, 0.5232], ["N", 0.3146, 0.481, 0.4689], ["O", 0.5125, 0.5675, 0.9291], ["O", 0.7667, 0.2391, 0.0051], ["Ti", 0.5484, 0.0823, 0.0425], ["O", 0.619, 0.3786, 0.861], ["Ti", 0.8964, 0.9564, 0.7762], ["Ti", 0.0184, 0.3955, 0.0602], ["O", 0.1215, 0.1211, 0.2057], ["O", 0.0524, 0.9301, 0.7419], ["O", 0.3696, 0.1281, 0.3258], ["O", 0.2383, 0.8294, 0.7494], ["O", 0.358, 0.7506, 0.9289], ["O", 0.8954, 0.4644, 0.3957], ["O", 0.8454, 0.8608, 0.8914], ["O", 0.309, 0.2446, 0.137], ["Ti", 0.2714, 0.3073, 0.9924], ["Si", 0.4986, 0.6662, 0.2601], ["O", 0.9014, 0.2378, 0.5831], ["N", 0.4132, 0.3682, 0.9585], ["O", 0.3368, 0.5153, 0.1549], ["O", 0.4965, 0.5555, 0.3463], ["O", 0.7223, 0.177, 0.2655], ["Ti", 0.7056, 0.2789, 0.1454], ["O", 0.6904, 0.0311, 0.0331], ["Si", 0.6319, 0.5187, 0.8753], ["Ti", 0.281, 0.6947, 0.8047], ["O", 0.1436, 0.0158, 0.9537], ["O", 0.3594, 0.9914, 0.836], ["Ti", 0.4631, 0.4904, 0.0603], ["O", 0.0387, 0.4292, 0.2144], ["O", 0.7228, 0.6137, 0.5115], ["O", 0.2584, 0.226, 0.8528], ["O", 0.1859, 0.2956, 0.4036], ["Ti", 0.6903, 0.4921, 0.6086], ["O", 0.5897, 0.1902, 0.4551], ["O", 0.7363, 0.0013, 0.7301], ["Si", 0.8775, 0.2147, 0.9207], ["O", 0.3673, 0.7169, 0.2385], ["Ti", 0.0989, 0.176, 0.3478], ["O", 0.009, 0.0836, 0.4504], ["O", 0.141, 0.6736, 0.3442], ["O", 0.5289, 0.1704, 0.9153], ["O", 0.967, 0.6503, 0.5092], ["O", 0.9283, 0.0179, 0.6175], ["Ti", 0.3406, 0.6324, 0.5515], ["Si", 0.4063, 0.2265, 0.2351], ["Ti", 0.7981, 0.7484, 0.5281], ["Si", 0.3476, 0.082, 0.4565], ["O", 0.5237, 0.1864, 0.1641], ["Si", 0.9496, 0.5049, 0.5177], ["O", 0.4561, 0.2781, 0.7323], ["O", 0.4376, 0.3398, 0.3127], ["O", 0.0785, 0.8506, 0.4985], ["O", 0.868, 0.2918, 0.8029], ["O", 0.0801, 0.4582, 0.526], ["O", 0.9413, 0.0008, 0.1015], ["Si", 0.4409, 0.444, 0.4048], ["O", 0.8273, 0.815, 0.3925], ["N", 0.9967, 0.2393, 0.0052], ["Ti", 0.7389, 0.7739, 0.2661], ["O", 0.771, 0.8383, 0.1298], ["O", 0.1543, 0.6181, 0.8574]]}, "structure_after_r2scan": {"lattice_angstrom": [[11.768, 0.106, 0.414], [0.106, 11.839, -0.402], [0.414, -0.402, 11.362]], "sites_fractional": [["O", 0.1715, 0.6466, 0.0926], ["Ti", 0.0347, 0.0967, 0.0376], ["O", 0.4665, 0.9792, 0.4649], ["N", 0.8166, 0.3917, 0.1909], ["O", 0.4083, 0.7601, 0.5269], ["Ti", 0.1917, 0.9635, 0.7906], ["Ti", 0.7201, 0.5328, 0.142], ["Ti", 0.4264, 0.893, 0.8957], ["Ti", 0.2861, 0.2076, 0.6987], ["O", 0.9268, 0.2485, 0.3571], ["Ti", 0.2486, 0.6302, 0.2225], ["O", 0.1798, 0.6816, 0.5689], ["N", 0.1654, 0.4118, 0.0242], ["O", 0.7279, 0.5485, 0.9801], ["O", 0.9866, 0.5265, 0.0288], ["O", 0.5572, 0.5902, 0.1813], ["Si", 0.5121, 0.2987, 0.8587], ["O", 0.1938, 0.0833, 0.676], ["O", 0.7631, 0.6468, 0.2269], ["O", 0.2466, 0.0092, 0.4626], ["Si", 0.7001, 0.0968, 0.3625], ["Si", 0.1928, 0.3852, 0.5219], ["Ti", 0.5628, 0.2705, 0.5761], ["O", 0.6783, 0.9686, 0.3121], ["O", 0.2037, 0.3189, 0.6425], ["O", 0.4321, 0.9945, 0.0237], ["O", 0.6496, 0.8254, 0.5813], ["Ti", 0.1057, 0.9904, 0.5384], ["N", 0.6953, 0.3236, 0.6295], ["O", 0.905, 0.0914, 0.8437], ["O", 0.8104, 0.0873, 0.4376], ["Si", 0.9048, 0.372, 0.3002], ["O", 0.8489, 0.8267, 0.6472], ["O", 0.5341, 0.4115, 0.5146], ["O", 0.3554, 0.623, 0.7063], ["Ti", 0.8012, 0.9301, 0.0132], ["N", 0.5774, 0.7672, 0.3395], ["Si", 0.1234, 0.5486, 0.001], ["N", 0.854, 0.4718, 0.6372], ["O", 0.3826, 0.1726, 0.5563], ["Si", 0.0895, 0.7111, 0.4737], ["O", 0.5696, 0.8741, 0.8323], ["O", 0.647, 0.571, 0.7596], ["O", 0.605, 0.3968, 0.1213], ["Ti", 0.5258, 0.8423, 0.4844], ["Ti", 0.6997, 0.8844, 0.7352], ["Si", 0.8344, 0.3326, 0.6674], ["Si", 0.9215, 0.1433, 0.4855], ["N", 0.3061, 0.4694, 0.4983], ["O", 0.5089, 0.562, 0.9586], ["O", 0.7592, 0.2274, 0.9965], ["Ti", 0.5452, 0.0929, 0.0224], ["O", 0.6195, 0.3832, 0.8607], ["Ti", 0.9063, 0.9745, 0.7261], ["Ti", 0.0139, 0.3811, 0.0707], ["O", 0.1058, 0.1375, 0.1712], ["O", 0.0599, 0.9308, 0.6961], ["O", 0.3814, 0.1272, 0.3252], ["O", 0.1887, 0.8073, 0.7959], ["O", 0.3638, 0.7594, 0.9323], ["O", 0.8972, 0.4704, 0.4033], ["O", 0.8185, 0.8836, 0.8543], ["O", 0.3091, 0.2447, 0.1549], ["Ti", 0.2807, 0.2961, 0.0049], ["Si", 0.4927, 0.664, 0.2917], ["O", 0.9189, 0.2527, 0.5793], ["N", 0.4191, 0.3578, 0.9698], ["O", 0.3358, 0.5049, 0.176], ["O", 0.4627, 0.5713, 0.3934], ["O", 0.7265, 0.1782, 0.2543], ["Ti", 0.7065, 0.2794, 0.1447], ["O", 0.6757, 0.0184, 0.0282], ["Si", 0.6301, 0.5199, 0.8891], ["Ti", 0.268, 0.6902, 0.8333], ["O", 0.1353, 0.0182, 0.9335], ["O", 0.3486, 0.9652, 0.7908], ["Ti", 0.4692, 0.4757, 0.0809], ["O", 0.0369, 0.3649, 0.2353], ["O", 0.7226, 0.6089, 0.5196], ["O", 0.2711, 0.2153, 0.8632], ["O", 0.1859, 0.2946, 0.4064], ["Ti", 0.6918, 0.4989, 0.6165], ["O", 0.6037, 0.1645, 0.4537], ["O", 0.74, 0.0185, 0.7067], ["Si", 0.8717, 0.2181, 0.9026], ["O", 0.3701, 0.716, 0.2573], ["Ti", 0.0888, 0.2211, 0.3102], ["O", 0.0506, 0.1078, 0.4211], ["O", 0.1403, 0.6485, 0.3484], ["O", 0.5472, 0.172, 0.8918], ["O", 0.9643, 0.651, 0.5147], ["O", 0.9472, 0.0455, 0.5845], ["Ti", 0.3255, 0.6317, 0.5572], ["Si", 0.4104, 0.2276, 0.2409], ["Ti", 0.7941, 0.7491, 0.5209], ["Si", 0.3679, 0.0725, 0.4521], ["O", 0.5275, 0.1928, 0.1564], ["Si", 0.9486, 0.5109, 0.5284], ["O", 0.4636, 0.2809, 0.7265], ["O", 0.4402, 0.3441, 0.3179], ["O", 0.0756, 0.8472, 0.4713], ["O", 0.8569, 0.3061, 0.8019], ["O", 0.0745, 0.4592, 0.5374], ["O", 0.9188, 0.0078, 0.075], ["Si", 0.4337, 0.4408, 0.4256], ["O", 0.8256, 0.8092, 0.3852], ["N", 0.983, 0.2423, 0.9899], ["Ti", 0.7227, 0.8144, 0.2696], ["O", 0.7629, 0.8251, 0.1111], ["O", 0.1635, 0.5833, 0.8716]]}, "run_times": ["r²SCAN and HSE06 on the channel's crystal in our DFT code (8 atoms): 8 s on 16 vCPUs (Intel Xeon).", "melt, quench and vibrations of the glass with PET-MAD, 6 runs (110 atoms): 905 to 2,408 s each on 4 vCPUs (AMD EPYC, Intel Xeon).", "r²SCAN relaxation of the glass in our DFT code, 6 runs (110 atoms): 207 to 624 s each on 16 vCPUs (AMD EPYC, Intel Xeon).", "levels of the glass in our DFT code, once with HSE06 and twice with dielectric-dependent PBE0, 6 runs (110 atoms): 294 to 1,551 s each on 16 vCPUs (AMD EPYC, Intel Xeon).", "melt and quench of the insulator on the channel with PET-MAD, 10 runs (281 atoms): 583 to 1,686 s each on 16 vCPUs (AMD EPYC, Intel Xeon).", "r²SCAN relaxation of the stack in our DFT code, 10 runs (377 atoms): 145 to 398 s each on 16 vCPUs (AMD EPYC, Intel Xeon)."]}